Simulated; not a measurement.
{"formula": "SnCl4", "space_group": "P2_1/c", "property": "spin–orbit splittings at the band edges", "method": {"name": "r²SCAN with spin–orbit coupling", "program": "dft", "known_error": "In our tests on 11 semiconductors with no atom heavier than tellurium, r²SCAN's split-off energies were typically 5% under the measured ones (in Carrier and Wei, arXiv:cond-mat/0403409), while its gaps are usually too narrow, and its spin splittings have had only one test against measurement (Sakano et al., arXiv:1205.3005)."}, "notes": ["The bands, and so the gap, were made self-consistent with spin–orbit coupling, with no atom moved.", "The crystal has an inversion, which with time reversal keeps every level twofold, so no band's spins are split.", "The remaining notes are on the crystal's structure and ground state.", "In a crystal of molecules, the gap in r²SCAN+rVV10 was typically 35 to 45% narrower than by G₀W₀ in our tests."], "caution": "Some of these results are doubtful; see the notes after them.", "structure": {"cell": {"a": 9.62, "b": 6.519, "c": 9.727, "beta": 102.24}, "sites": [["Sn", "4e", 0.2479, 0.0807, 0.3733], ["Cl", "4e", 0.058, 0.077, 0.1842], ["Cl", "4e", 0.1878, 0.5871, 0.0601], ["Cl", "4e", 0.3128, 0.0873, 0.9346], ["Cl", "4e", 0.436, 0.5861, 0.8104]], "relaxed_in": "r²SCAN+rVV10", "starting_structure": "a calculated one from the Materials Project"}, "values": {"r²SCAN_gap_without_the_coupling_eV": 3.78, "r²SCAN_gap_with_the_coupling_eV": 3.76, "valence_top_at": "Γ", "conduction_bottom_at": "Γ", "valence_spin_splitting_meV": 0, "valence_spin_splitting_coefficient_α_eV_Å": 0, "conduction_spin_splitting_meV": 0, "conduction_spin_splitting_coefficient_α_eV_Å": 0}, "ground_state": {"method": "r²SCAN+rVV10", "program": "dft", "energy_above_hull_meV_per_atom": 0, "magnetic_order": "none"}, "notes_on_the_results": {"notes": ["Without the coupling, the valence edge at Γ has three levels within 71 meV. With it, the second pair of levels there lies 46 meV lower than the first, and the third 134 meV lower. The closest fit to one threefold level has a split-off energy of 99 meV. That doesn't count as a value, since without the coupling another level lies only 59 meV beyond them, and may be among those pairs.", "Without the coupling, the conduction edge isn't a threefold level that lies clear of the other bands, so it gets no split-off energy."]}, "run_times": {"this_property": ["r²SCAN single point (20 atoms, 18 k-points): 13 s on 4 vCPUs (Intel Xeon).", "r²SCAN single point (20 atoms, 72 k-points): 6 s on 16 vCPUs (AMD EPYC).", "r²SCAN single point with band energies (20 atoms, 18 k-points, bands at 66 k-points): 14 s on 16 vCPUs (AMD EPYC).", "r²SCAN single point with band energies (20 atoms, 18 k-points, bands at 5 k-points): 14 s on 4 vCPUs (AMD EPYC).", "r²SCAN+SOC single point with band energies (20 atoms, 18 k-points, with a search for the band edges over many further k-points): 26 s on 16 vCPUs (AMD EPYC).", "Together these used 14 vCPU-minutes."]}}